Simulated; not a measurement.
{"formula": "TaSbF10", "space_group": "P-1", "property": "refractive index and optical absorption", "method": {"name": "r²SCAN+rVV10 by independent particles, moved to HSE06's gap, without excitons, local fields, phonons or spin–orbit coupling", "program": "dft", "known_error": "In our tests on 54 crystals with direct gaps over 1.2 eV, it missed the refractive index measured below the gap by 3% on average, while Abbe numbers were about a quarter too high, and absorption near the edge was often only half the measured."}, "notes": ["Local fields would lower the index and the absorption most for light polarised perpendicular to its chains. If p, d or f levels of Sb form a band edge, spin–orbit coupling mixes them, which can brighten a weak or forbidden transition, though not one that parity forbids, and can shrink the spread between polarisations.", "The onsets share the error of HSE06's gap. We have no test on such crystals, and in our tests on other compounds of early transition metals HSE06 was usually wider than the measured gap, mostly an edge of absorption, by 0.4 to 1.0 eV.", "The remaining notes are on the crystal's structure and ground state.", "The gap of a halide in r²SCAN+rVV10 is typically 25 to 35% too narrow, by our tests."], "caution": "The crystal's structure or ground state is in some doubt; see the notes after the results.", "values": {"refractive_index_at_long_wavelengths": 1.49, "electronic_permittivity": 2.23, "refractive_index_at_589_nm": 1.5, "refractive_index_at_589_nm_by_polarisation": {"at 25° from b": 1.49, "at 4° from a": 1.5, "at 26° from c": 1.53}, "birefringence_at_long_wavelengths": 0.038, "birefringence_at_589_nm": 0.04, "abbe_number": 71, "onset_of_direct_absorption_at_1_per_μm_eV": 7.63, "onset_above_band_gap_eV": 0.2, "onset_of_direct_absorption_at_10_per_μm_eV": 8.01, "direct_absorption_at_589_nm_per_μm": 0, "efficiency_of_an_ideal_solar_cell_0.5_μm_thick_by_direct_absorption_percent": 0.0}, "structure": {"cell": {"a": 5.563, "b": 7.283, "c": 9.018, "alpha": 86.27, "beta": 72.08, "gamma": 79.37}, "sites": [["Ta", "2i", 0.1703, 0.3708, 0.2168], ["Sb", "2i", 0.4792, 0.2258, 0.6756], ["F", "2i", 0.0158, 0.7821, 0.8334], ["F", "2i", 0.0785, 0.3318, 0.4304], ["F", "2i", 0.2181, 0.5311, 0.0445], ["F", "2i", 0.1726, 0.4281, 0.7135], ["F", "2i", 0.2182, 0.9443, 0.3483], ["F", "2i", 0.283, 0.0619, 0.6421], ["F", "2i", 0.3485, 0.5751, 0.2842], ["F", "2i", 0.3743, 0.1916, 0.8914], ["F", "2i", 0.4326, 0.6917, 0.5305], ["F", "2i", 0.4838, 0.2207, 0.166]], "relaxed_in": "r²SCAN+rVV10", "starting_structure": "a guess, made by putting other elements into another crystal's structure, and relaxing or resizing it with learned potentials"}, "ground_state": {"method": "r²SCAN+rVV10", "program": "dft", "energy_above_hull_meV_per_atom": 2, "magnetic_order": "none"}, "notes_on_the_results": {"notes": ["Every transition is moved up by 1.52 eV, which makes the least direct gap 7.44 eV, as in HSE06. That is also its band gap.", "The transition across r²SCAN+rVV10's least direct gap, at Γ, is weak: its Kane energy 2|p|²/m is 0.07 eV, as a mean over polarisations. The first transition at that point whose mean Kane energy is 1 eV or more lies 1.47 eV higher.", "Some polarisation reaches 1 per μm at 7.57 eV, and at 7.72 eV all of them do, a spread of 0.15 eV. The first polarisation lies at 24° from a and the last at 43° from c, 54° apart.", "Up to 14 eV, the mean ε₂, smoothed, has peaks of 2.7 at 9.3 eV and 2.9 at 13.6 eV.", "The remaining notes are on the crystal's structure and ground state.", "The crystal's relaxation moved far from the starting structure."]}, "run_times": {"this_property": ["HSE06 single point with band energies (24 atoms, 18 k-points, bands at 6 k-points): 30 s on 16 vCPUs (AMD EPYC).", "r²SCAN+rVV10 single point with independent-particle optics, 2 runs (24 atoms, 60 k-points): 25 s (1 k-point for the optics, 60 empty bands) and 7.1 min (88 empty bands) on 16 vCPUs (AMD EPYC).", "Together these used 2.1 vCPU-hours."]}}